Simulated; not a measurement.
{"formula": "CmO(OH)", "space_group": "P2_1/m", "property": "electric field gradients and quadrupole couplings", "method": {"name": "r²SCAN", "program": "dft", "known_error": "In our tests on 74 crystals, none a known magnet or with a U, 83 quadrupole couplings lay typically 10% from the measured ones, but small ones can be far off, and in four salts with nearly degenerate d orbitals Fe's Mössbauer splittings were mostly 1.6 to 3 times too large."}, "notes": ["The gradients are for atoms at rest. Vzz is the tensor's principal value of largest size. A coupling is the size of eQVzz/h, for the isotope's tabulated quadrupole moment Q (Stone, IAEA, INDC(NDS)-0833, 2021). A site's number counts its element's sites in the structure's order.", "Spin–orbit coupling is left out, which can move the gradients at and beside Cm. In our tests it moved some heavy elements' by next to nothing, and Bi's in Bi₂Se₃ by over half.", "The gradients are those of the magnetic state, whose order, uneven filling of the orbitals or slight distortion can give a site a gradient or an asymmetry that the structure's symmetry forbids. Where it makes a site's atoms differ, the largest is given. An NQR line leaves out the hyperfine field of that order, which would split it.", "Our tests had no ²H. Where water or a CH₃, NH₃ or NH₄ group turns, a measured coupling is an average, and can be far smaller.", "The remaining notes are on the crystal's structure and ground state.", "Nearly all the compounds of Cm from which the hull is built are copies of like elements' compounds, so a missing competing phase is likelier than usual.", "The gap in r²SCAN is typically 20 to 30% too narrow, by our tests.", "With spin–orbit coupling a gap in r²SCAN is usually too narrow, so it needn't be nearer the real one than the gap without.", "r²SCAN can choose the wrong magnetic order, or give one to a crystal that really has none."], "caution": "Some of these results are doubtful; see the notes after them.", "structure": {"cell": {"a": 4.39, "b": 3.795, "c": 6.23, "beta": 108.64}, "sites": [["Cm", "2e", 0.1642, 0.25, 0.3082], ["O", "2e", 0.7378, 0.25, 0.4576], ["O", "2e", 0.7427, 0.25, 0.9389], ["H", "2e", 0.5193, 0.25, 0.9289]], "relaxed_in": "r²SCAN", "starting_structure": "a guess, made by putting other elements into another crystal's structure, with its cell estimated from like compounds, by learned potentials and a fit to DFT's volumes"}, "values": {"sites": {"Cm": {"Vzz_1e21_V_per_m2": null}, "O1": {"Vzz_1e21_V_per_m2": -0.48, "asymmetry": 0.88, "Vzz_axis": "at 17° to its shortest bond (to Cm)", "isotope": "17O", "quadrupole_coupling_size_MHz": 0.298, "highest_NQR_line_MHz": 0.08}, "O2": {"Vzz_1e21_V_per_m2": 12.5, "asymmetry": 0.06, "Vzz_axis": "along a (towards a neighbouring H)", "isotope": "17O", "quadrupole_coupling_size_MHz": 7.73, "highest_NQR_line_MHz": 2.32}, "H": {"Vzz_1e21_V_per_m2": 4.52, "asymmetry": 0.0, "isotope": "2H", "quadrupole_coupling_size_MHz": 0.312, "highest_NQR_line_MHz": 0.234}}}, "ground_state": {"method": "r²SCAN", "program": "dft", "energy_above_hull_meV_per_atom": 0, "magnetic_order": "antiferromagnetic"}, "notes_on_the_results": {"notes": ["In 10²¹ V/m², Vzz comes out as −6.78 (asymmetry 0.07) at Cm. That isn't given as a value, since the f shell may be partly filled, and this calculation can't be relied on for which of its orbitals are filled.", "By Löwdin's projections, O1's p orbital along the axis of Vzz holds 1.65 electrons, and the two across it 1.64 each on average; O2's p orbital along the axis of Vzz holds 1.47 electrons, and the two across it 1.78 each on average. These counts move charge from anions to cations, so they compare only between sites with like neighbours, and to about 0.03 electron. In our tests such counts followed large changes of a gradient, but not always those of about 10%.", "Where the asymmetry is near 1, Vzz's sign and axis say little."]}, "run_times": {"this_property": ["r²SCAN single point with electric field gradients (8 atoms, 350 k-points, spin-polarised): 69 s on 4 vCPUs (Intel Xeon).", "r²SCAN single point (8 atoms, 350 k-points, spin-polarised): 78 s on 4 vCPUs (Intel Xeon).", "Together these used 9.8 vCPU-minutes."]}}